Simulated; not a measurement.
{"formula": "SrBiO3", "space_group": "P2_1/c", "property": "point defect", "of": {"defect": "O vacancy", "site": ["O", "4e", 0.2345, 0.6932, 0.4476]}, "method": {"name": "DD-RSH-CAM supercell at one k-point, with the atoms held where r²SCAN left them after a search in PBEsol, and corrected for its size", "program": "VASP 6.6.1, with our DFT code for the band gap and the permittivities, and pydefect 0.10.1 for the correction", "known_error": "Seven anion vacancies' levels were 0.2 eV from measured ones on average."}, "notes": ["Charges from +2 to −2 were calculated, in a supercell of 80 atoms whose images lie 11.9 Å apart. There, at one mean-value k-point, away from Γ, VASP relaxed twelve defect structures with PBEsol, and then, with r²SCAN, the best at each charge that the defect held. A relaxation stops, often at its first step in the second functional, once it is predicted to gain under 4 meV more in the first or 8 meV in the second, and that gain is counted. One that runs out of steps may have up to 50 meV left. The size correction (after Kumagai and Oba) uses a static permittivity of 26 to 37 by axis. Of three sites it is on the one that is lowest at a charge of 0, by 0.08 and 0.11 eV in PBEsol. Its other charges were started only there, and on another site its levels may differ.", "In our tests on nine oxides of Zn, Cd or main-group metals, DD-RSH-CAM's gap was always wider than the measured one, by 0.7 eV on average. So this gap may be too wide, and levels may lie nearer one edge or both than is given.", "The remaining notes are on the crystal's structure and ground state.", "With spin–orbit coupling a gap in r²SCAN is usually too narrow, so it needn't be nearer the real one than the gap without."], "caution": "Some of these results are doubtful; see the notes after them.", "structure": {"cell": {"a": 5.947, "b": 6.128, "c": 10.363, "beta": 124.94}, "sites": [["Sr", "4e", 0.2366, 0.0502, 0.7507], ["Bi", "2a", 0, 0, 0], ["Bi", "2d", 0.5, 0, 0.5], ["O", "4e", 0.1298, 0.2154, 0.4413], ["O", "4e", 0.2345, 0.6932, 0.4476], ["O", "4e", 0.3419, 0.0417, 0.2376]], "relaxed_in": "r²SCAN", "starting_structure": "a measured one from the Crystallography Open Database"}, "values": {"host_band_gap_eV": 1.52, "stable_charges": null, "transition_levels": [{"charges": "+2/0", "above_valence_band_eV": null, "below_conduction_band_eV": null}, {"charges": "0/-2", "above_valence_band_eV": null, "below_conduction_band_eV": null}]}, "ground_state": {"method": "r²SCAN", "program": "our DFT code", "energy_above_hull_meV_per_atom": 0, "magnetic_order": "none"}, "notes_on_the_results": {"notes": ["VASP then ran DD-RSH-CAM on three of the defect's structures and on the perfect cell, with the atoms held. Those are the states that were stable in r²SCAN or might become so, and the hybrid hasn't tested any other charge. The valence-band top is the perfect cell's highest level, moved by r²SCAN's step from its k-point to the true top, and the gap of 1.5 eV is DD-RSH-CAM's by our DFT code. These values leave out spin–orbit coupling, which narrows the ground state's gap by 0.10 eV. DD-RSH-CAM's share of exact exchange falls from 100% at short range to 14% at long range, which is the inverse of the crystal's electronic permittivity, and is half way between at 0.4 Å.", "As the Fermi level rises through the gap, the defect's charge seems to go from +2 to 0, then −2. (+2/0) isn't settled, and came out 0.63 eV above the valence-band top and 0.89 eV below the conduction-band bottom. It takes more than one electron at once (negative U), and there the charge +1 lies at most 0.63 eV higher (as 0 with a free hole). (0/−2) isn't settled: at a charge of −1, its hole might trap itself in so polar a crystal, and no distortion that would trap it was calculated. Whatever that state's energy, the charges 0 and −2 cross 1.43 eV above the valence-band top and 0.08 eV below the conduction-band bottom. The charge of 0 may not be stable at all, since the state at a charge of −1 may lie lower.", "Counting from the valence-band top, the study from r²SCAN's energies, in HSE06's gap of 1.2 eV, has (+2/0) at 0.56 eV; (0/−2) unsettled at 1.15 eV. That puts (+2/0) 0.64 eV below HSE06's conduction-band bottom.", "At a charge of 0, its 2 nearest Bi (at first 2.12 to 2.31 Å away) move about 0.1 Å inwards, and its nearest Sr (at first 2.53 Å away) moves about 0.2 Å outwards. At a charge of −2, its 2 nearest Bi (at first 2.12 to 2.31 Å away) move about 0.05 Å inwards, and its nearest Sr (at first 2.53 Å away) moves about 0.2 Å outwards. At a charge of +2, its 2 nearest Bi (at first 2.12 to 2.31 Å away) move about 0.05 Å inwards, and its nearest Sr (at first 2.53 Å away) moves about 0.2 Å outwards.", "At a charge of 0, DD-RSH-CAM leaves a force of 1.0 eV/Å, net of any in the perfect cell, on an atom, so that state might gain up to some tenths of an eV by relaxing.", "The study in r²SCAN has these doubts, which the hybrid hasn't tested. A separate search, for the crystal's doping limits, found this defect lower, with a formation energy at the valence-band top of −0.84 eV at a charge of +4, though perhaps on another site. So a stable charge or a level may be missing or wrong here.", "The remaining notes are on the crystal's structure and ground state.", "Learned potentials relaxed some other structures of this formula and put them higher, and DFT didn't calculate them, so one may still be lower.", "At its size, the gap in r²SCAN is typically 20 to 40% too narrow, by our tests, and can be under half the real one."]}, "run_times": {"this_property": ["Our DFT code, r²SCAN DFPT permittivity and Born charges with their ground state (20 atoms, 72 k-points, further k-points of its own for the field's response): 1.9 min on 16 vCPUs (AMD EPYC).", "Our DFT code, RPA@r²SCAN dielectric matrix at one q-point with its ground state (20 atoms, 2 k-points, 1,292 empty bands, 150 eV screening cutoff): 31 s on 16 vCPUs (AMD EPYC).", "Our DFT code, DD-RSH-CAM single point (20 atoms, 60 k-points): 3.2 min on 16 vCPUs (AMD EPYC).", "Our DFT code, DD-RSH-CAM's screened stand-in single point with band energies (20 atoms, 60 k-points, bands at 6 k-points): 6.0 min on 16 vCPUs (AMD EPYC).", "Our DFT code, r²SCAN single point (20 atoms, 126 k-points): 7 s on 16 vCPUs (AMD EPYC).", "Our DFT code, HSE06 single point with band energies (20 atoms, 60 k-points, bands at 6 k-points): 3.0 min on 16 vCPUs (AMD EPYC).", "Our DFT code, r²SCAN single point with band energies (20 atoms, 75 k-points, bands at 4 k-points): 14 s on 4 vCPUs (AMD EPYC).", "Our DFT code, r²SCAN DFPT Γ-point phonons, permittivity and Born charges with their ground state (20 atoms, 72 k-points, further k-points of its own for the field's response): 92 s on 16 vCPUs (AMD EPYC).", "pydefect, finite-size charge corrections, 12 runs: 2 to 3 s each on 4 vCPUs, summing to 28 s.", "Its runs, timed or not, include those on the perfect crystal, and the semilocal search for the defect's structures."]}}